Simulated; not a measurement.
{"title": "On SrF₂(111), one Sr atom takes 1 CO", "sort": "ligand addition", "process": "A model of a step in thermal atomic layer etching. Materials and reagents are varied systematically, so this pair needn't be a known or workable etch.", "surface": "SrF₂(111). The reacting atom is one of the top Sr atoms, chosen for its low coordination. It starts with 7 F as neighbours, of which no F is terminal.", "notation": "Each energy is that of its equation's right side less the left, so it's negative where energy is released. What isn't in square brackets is a gas.", "series": [{"series": "On fluorides and fluorinated surfaces, a metal atom takes 1 CO", "what_changes": "the surface", "here": "SrF₂(111)"}, {"series": "On the (111) face of a fluorite difluoride, a metal atom takes 1 CO", "what_changes": "the compound", "here": "SrF₂"}, {"series": "On SrF₂(111), one Sr atom takes 1 of a neutral base", "what_changes": "the ligand", "here": "CO"}, {"series": "On SrF₂(111), one Sr atom takes one CO after another", "what_changes": "their number", "here": 1}], "method": {"slab": "The slab was cut from the crystal, at r²SCAN+rVV10's lattice, as a stoichiometric and nonpolar one whose ending the learned potential PET-MAD chose. Both its sides were relaxed in r²SCAN+rVV10 before its lowest atoms were held. For this record DFT relaxed all but the 18 held atoms of the slab's 81 (Sr₂₇F₅₄), in a periodic cell of 12.23 by 12.23 Å at 60° (1.29 nm²) that is 27.5 Å high.", "dft": "Plane-wave PAW DFT in our DFT code, with a cutoff of 570 eV (around which the plane waves fade out), the Γ point alone, Gaussian smearing of 0.02 eV and a dipole correction. Each gas is one molecule in a box, at the same cutoff. Structures were converged on r²SCAN+rVV10's own forces, to 0.03 eV/Å unless a doubt says otherwise, by our optimiser, in which a learned potential only chooses the next point. Each energy is then a single point with a search for lower electronic states, magnetic ones included. The values in HSE06-D3(BJ), rev-vdW-DF2, RPBE and ωB97M-V are such single points on r²SCAN+rVV10's structures, and not those methods' own minima or saddles. RPBE has no dispersion term, so can put a state that dispersion binds, as it does a large adsorbed molecule, far too high.", "search": "Each changed surface was searched with the potential PET-MAD-S 1.6, learned from r²SCAN without spin, with D3(BJ) added, in 144 to 480 relaxations from random starts, short hot dynamics, ligands placed anew and hops of anions. Only forms in which every ligand is whole and bonded to the reacting atom, and no other metal atom has moved by over 1.6 Å, were counted. Those counts include a deeper search, from new starts and with more moves of anions, for the surface without its Sr atom and 2 F. The vacancy was also searched without the limit on moves, which gained 0.1 eV at most. Molecules' shapes and spins were searched with the learned potential OrbMol-v2. DFT relaxed the lowest one or few of each, and its own lowest is given. A lower form may exist.", "crystal": "The bulk crystal is SrF₂ in the space group Fm-3m, relaxed in r²SCAN+rVV10, with a 6×6×6 mesh of k-points."}, "known_errors": ["This sort of step hasn't been checked against measurements on surfaces.", "A search with twice the effort and another seed led DFT to a form of one of the changed surfaces over 0.1 eV lower in 11 of 46 repeated cases (by up to 1.33 eV). Those repeats were made without any deeper search. On halides, slabs with 1.5 to 2.1 times the atoms changed 12 cases' energies by 0.076 eV on average (2.1% of their mean size), and by at most 0.22. VASP, on the same structures and where it found the same total moments, changed 26 cases' energies by 0.035 eV on average (1.3% of their mean size), and by at most 0.18. A finer k-mesh changed 24 cases' energies by 0.007 eV on average (0.2% of their mean size), and by at most 0.08.", "With two or more ligands on the atom, one search alone can miss a far lower form. ", "Molecules and crystals passed our check of the changes between like cases, against measured or tabulated enthalpies, which include the vibrations that these energies lack. r²SCAN+rVV10's mean errors, with their shares of the enthalpies' mean size, were 0.17 eV (5%) for 19 sublimations of halides, 0.10 eV (9%) for 13 gaseous dimers and adducts, 0.31 eV (33%) for 9 gas reactions that each exchange two to four F for Cl (half of it from InF₃ alone) and 0.33 eV (35%) for 4 reactions that form gaseous acetylacetonates. In the first two groups its values mostly lie above the enthalpies. On r²SCAN+rVV10's structures the four shares were 4, 8, 50 and 52% in HSE06-D3(BJ); 11, 10, 39 and 46% in rev-vdW-DF2; 43, 42, 41 and 53% in RPBE; 4, 5, 35 and 24% in ωB97M-V.", "Energies are electronic ones, extrapolated to no smearing, with no zero-point, thermal or entropy terms and no spin–orbit coupling. They hold for this slab and coverage, and the slab's size wasn't varied for this case.", "These are differences between minima. No barrier was calculated, nor any decomposition of the ligands, and each gas is the one written molecule, though some would condense or form larger ones."], "values": [{"quantity": "energy to take up the last ligand", "definition": "[the starting surface] + CO → [the surface with 1 CO on its Sr atom]", "eV": {"r²SCAN+rVV10": -0.22, "HSE06-D3(BJ)": -0.24, "rev-vdW-DF2": -0.2, "RPBE": -0.03, "ωB97M-V": -0.21}, "agreement": "The 4 methods with dispersion agree on the sign, and span 0.04 eV, or 18% of r²SCAN+rVV10's value."}, {"quantity": "energy for the atom to leave with its ligands", "definition": "[the surface with 1 CO on its Sr atom] → [the surface without its Sr atom and 2 F] + SrF₂(CO)", "eV": {"r²SCAN+rVV10": 6.67, "HSE06-D3(BJ)": 6.59, "rev-vdW-DF2": 6.1, "RPBE": 4.87, "ωB97M-V": 6.81}, "agreement": "The 4 methods with dispersion agree on the sign, and span 0.71 eV, or 11% of r²SCAN+rVV10's value. RPBE, without dispersion, has the same sign as r²SCAN+rVV10."}, {"quantity": "energy for the atom to leave as its plain halide", "definition": "[the starting surface] → [the surface without its Sr atom and 2 F] + SrF₂", "eV": {"r²SCAN+rVV10": 6.8, "HSE06-D3(BJ)": 6.65, "rev-vdW-DF2": 6.22, "RPBE": 5.05, "ωB97M-V": 6.88}, "agreement": "The 4 methods with dispersion agree on the sign, and span 0.66 eV, or 10% of r²SCAN+rVV10's value. RPBE, without dispersion, has the same sign as r²SCAN+rVV10."}, {"quantity": "energy of the whole removal from this site", "definition": "[the starting surface] + CO → [the surface without its Sr atom and 2 F] + SrF₂(CO)", "eV": {"r²SCAN+rVV10": 6.44, "HSE06-D3(BJ)": 6.36, "rev-vdW-DF2": 5.91, "RPBE": 4.85, "ωB97M-V": 6.6}, "agreement": "The 4 methods with dispersion agree on the sign, and span 0.69 eV, or 11% of r²SCAN+rVV10's value. RPBE, without dispersion, has the same sign as r²SCAN+rVV10."}, {"quantity": "energy of the whole removal from the bulk crystal", "definition": "[one Sr atom's share of the bulk crystal] + CO → SrF₂(CO)", "eV": {"r²SCAN+rVV10": 4.29, "HSE06-D3(BJ)": 4.29, "rev-vdW-DF2": 3.89, "RPBE": 3.09, "ωB97M-V": 4.36}, "agreement": "The 4 methods with dispersion agree on the sign, and span 0.47 eV, or 11% of r²SCAN+rVV10's value. RPBE, without dispersion, has the same sign as r²SCAN+rVV10."}], "states": {"about": "All of these are r²SCAN+rVV10's, unless a key names another method. An atom's number is its place in the cell, and a bonded neighbour is any atom within about 1.3 times the sum of the covalent radii. A slab's gap and edges are those of the whole thin slab at its k-points, surface states and underside included, so they aren't the material's own. Where a molecule has no bound empty level, its LUMO is a state of its box. The dipole is the whole cell's, and is positive where its positive end is on top. Numbers differ from state to state. Positions are those of the reacting atom, its ligands and their bonded neighbours, or of the atoms around a vacancy, with the vacuum along +z.", "each": [{"state": "the starting surface", "formula": "Sr₂₇F₅₄", "bonded_neighbours_Å": {"Sr21": "F45 2.47, F70 2.49, F71 2.49, F65 2.49, F43 2.50, F63 2.50, F44 2.50"}, "bonds_that_tie_it_to_the_surface_Å": {"Sr21": [2.47, 2.49, 2.49, 2.49, 2.5, 2.5, 2.5]}, "bader_charges_e": {"Sr21": 1.72}, "gap_eV": {"r²SCAN+rVV10": 7.2, "HSE06-D3(BJ)": 8.32}, "band_edges_from_the_vacuum_eV": {"r²SCAN+rVV10": {"highest_filled": -8.15, "lowest_empty": -0.95}, "HSE06-D3(BJ)": {"highest_filled": -9.22, "lowest_empty": -0.9}}, "dipole_e_Å": 0.0, "positions_Å": "Sr21 10.19 3.53 13.45; F43 10.19 1.17 12.61; F44 12.23 4.70 12.61; F45 10.19 3.53 10.98; F63 8.15 4.70 12.61; F65 12.23 2.35 14.26; F70 10.19 5.88 14.25; F71 8.15 2.35 14.26"}, {"state": "the surface with 1 CO on its Sr atom", "formula": "Sr₂₇COF₅₄", "bonded_neighbours_Å": {"Sr21": "F45 2.50, F71 2.50, F63 2.50, F70 2.50, F43 2.50, F44 2.50, F65 2.52, C82 2.98"}, "bonds_that_tie_it_to_the_surface_Å": {"Sr21": [2.5, 2.5, 2.5, 2.5, 2.5, 2.5, 2.52]}, "ligands'_bonds_to_metal_atoms_Å": ["CO: C82–Sr21 2.98"], "rise_from_its_starting_place_Å": 0.02, "bader_charges_e": {"Sr21": 1.72, "C82": 1.2, "sum over the ligands": 0.01}, "gap_eV": {"r²SCAN+rVV10": 6.07, "HSE06-D3(BJ)": 7.71}, "band_edges_from_the_vacuum_eV": {"r²SCAN+rVV10": {"highest_filled": -8.04, "lowest_empty": -1.97}, "HSE06-D3(BJ)": {"highest_filled": -9.1, "lowest_empty": -1.39}}, "dipole_e_Å": 0.06, "positions_Å": "Sr21 10.18 3.53 13.47; F43 10.19 1.18 12.61; F44 12.23 4.70 12.61; F45 10.19 3.53 10.97; F63 8.15 4.71 12.61; F65 12.25 2.34 14.28; F70 10.19 5.90 14.26; F71 8.13 2.34 14.26; C82 10.50 3.39 16.43; O83 10.81 3.25 17.50"}, {"state": "CO", "formula": "CO", "bader_charges_e": {"C1": 1.21}}, {"state": "the surface without its Sr atom and 2 F", "formula": "Sr₂₆F₅₂", "other_starts_relaxed_by_dft_lie_higher_by_eV": [0.28, 0.48], "bonded_neighbours_Å": {"F62": "Sr20 2.35, Sr19 2.44, Sr18 2.46", "F42": "Sr26 2.36, Sr23 2.44, Sr8 2.46", "F43": "Sr21 2.41, Sr24 2.41, Sr9 2.51", "F44": "Sr9 2.38, Sr18 2.38, Sr8 2.38", "F68": "Sr19 2.34, Sr23 2.34", "Sr20": "F62 2.35, F50 2.39, F51 2.41, F69 2.43, F52 2.46, F65 2.49", "Sr26": "F42 2.36, F50 2.38, F53 2.41, F63 2.43, F56 2.46, F65 2.48", "Sr24": "F58 2.36, F61 2.40, F43 2.41, F67 2.44, F56 2.46, F64 2.47"}, "gap_eV": {"r²SCAN+rVV10": 5.98, "HSE06-D3(BJ)": 7.01}, "dipole_e_Å": 0.24, "positions_Å": "Sr20 8.00 7.05 13.36; Sr24 8.29 14.25 13.37; Sr26 6.03 10.44 13.36; F42 4.12 11.61 12.62; F43 6.28 15.40 12.67; F44 10.20 3.54 10.73; F62 8.04 4.81 12.62; F68 7.66 2.07 14.63"}, {"state": "SrF₂(CO)", "formula": "SrCOF₂", "bonded_neighbours_Å": {"Sr1": "F3 2.11, F2 2.15, C4 2.86"}, "bader_charges_e": {"Sr1": 1.67, "F2": -0.81, "F3": -0.84, "C4": 1.16}, "homo_lumo_gap_eV": {"r²SCAN+rVV10": 4.67, "HSE06-D3(BJ)": 6.2}, "positions_Å": "Sr1 8.30 6.56 8.67; F2 8.95 6.53 6.62; F3 6.31 6.37 9.36; C4 9.29 8.92 7.39; O5 9.67 9.52 6.53"}, {"state": "SrF₂", "formula": "SrF₂", "bonded_neighbours_Å": {"Sr1": "F3 2.11, F2 2.11"}, "bader_charges_e": {"Sr1": 1.68, "F3": -0.84}}]}, "run_times": ["r²SCAN+rVV10 relaxation in our DFT code, with the learned potential PET-MAD choosing the steps, 8 runs (78 to 83 atoms): 25 to 109 s each on 16 vCPUs (AMD EPYC, Intel Xeon).", "r²SCAN+rVV10 single point in our DFT code, with a search for lower electronic states, 8 runs (78 to 83 atoms): 33 to 118 s each on 16 vCPUs (AMD EPYC, Intel Xeon Platinum 8488C).", "search for low forms with the learned potential PET-MAD and D3(BJ), 5 runs (78 to 83 atoms): 1,041 to 2,594 s each on 16 vCPUs (AMD EPYC, Intel Xeon).", "search for low forms with the learned potential PET-MAD and D3(BJ) (81 atoms): 1,567 s on 32 vCPUs (AMD EPYC).", "rev-vdW-DF2 single point in our DFT code, with a search for lower electronic states, 4 runs (78 to 83 atoms): 29 to 40 s each on 16 vCPUs (AMD EPYC).", "RPBE single point in our DFT code, with a search for lower electronic states, 4 runs (78 to 83 atoms): 20 to 26 s each on 16 vCPUs (AMD EPYC).", "HSE06-D3(BJ) single point in our DFT code, with a search for lower electronic states, 3 runs (78 to 81 atoms): 13 to 14 s each on one H200.", "ωB97M-V single point in our DFT code, with a search for lower electronic states, 2 runs (78 to 81 atoms): 20 to 23 s each on one H200.", "HSE06-D3(BJ) single point in our DFT code, with a search for lower electronic states (83 atoms): 282 s on 16 vCPUs (Intel Xeon 6975P-C).", "ωB97M-V single point in our DFT code, with a search for lower electronic states (83 atoms): 864 s on 16 vCPUs (AMD EPYC).", "search for a molecule's low forms with the learned potential OrbMol-v2, 3 runs (3 to 5 atoms): 7 to 27 s each on 8 vCPUs (AMD EPYC).", "r²SCAN+rVV10 relaxation of a molecule in our DFT code, with the learned potential OrbMol-v2 choosing the steps, 3 runs (2 to 5 atoms): 11 to 44 s each on 16 vCPUs (AMD EPYC).", "r²SCAN+rVV10 single point of a molecule in our DFT code, with a search for lower electronic states, 3 runs (2 to 5 atoms): 29 to 65 s each on 8 vCPUs (AMD EPYC, AMD EPYC 9755).", "rev-vdW-DF2 single point of a molecule in our DFT code, with a search for lower electronic states, 3 runs (2 to 5 atoms): 18 to 42 s each on 8 vCPUs (AMD EPYC, AMD EPYC 9755).", "RPBE single point of a molecule in our DFT code, with a search for lower electronic states, 3 runs (2 to 5 atoms): 10 to 28 s each on 8 vCPUs (AMD EPYC, AMD EPYC 9755).", "HSE06-D3(BJ) single point of a molecule in our DFT code, with a search for lower electronic states, 2 runs (2 to 3 atoms): 18 to 25 s each on 8 vCPUs (AMD EPYC).", "ωB97M-V single point of a molecule in our DFT code, with a search for lower electronic states, 2 runs (2 to 3 atoms): 75 to 92 s each on 8 vCPUs (AMD EPYC).", "ωB97M-V single point in our DFT code, with a search for lower electronic states (78 atoms): 22 s on one H100.", "HSE06-D3(BJ) single point of a molecule in our DFT code, with a search for lower electronic states (5 atoms): 20 s on 16 vCPUs (AMD EPYC).", "ωB97M-V single point of a molecule in our DFT code, with a search for lower electronic states (5 atoms): 147 s on 16 vCPUs (Intel Xeon).", "r²SCAN+rVV10 single point of the bulk crystal in our DFT code, with a search for lower electronic states (3 atoms): 4 s on 16 vCPUs (AMD EPYC).", "rev-vdW-DF2 single point of the bulk crystal in our DFT code, with a search for lower electronic states (3 atoms): 4 s on 16 vCPUs (AMD EPYC).", "RPBE single point of the bulk crystal in our DFT code, with a search for lower electronic states (3 atoms): 3 s on 16 vCPUs (AMD EPYC).", "HSE06-D3(BJ) single point of the bulk crystal in our DFT code, with a search for lower electronic states (3 atoms): 30 s on 16 vCPUs (AMD EPYC).", "ωB97M-V single point of the bulk crystal in our DFT code, with a search for lower electronic states (3 atoms): 18 s on one H200."]}